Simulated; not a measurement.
{"film": "amorphous In–Zn oxide (In:Zn = 2:1)", "defect": "one added H", "method": "Plane-wave PAW DFT in VASP 6.6.1, with the potentials In_d, Ga_d_GW, Zn, O and H, at 450 eV, in a periodic amorphous cell of about 72 metal atoms, made self-consistent at the one k-point (¼, ¼, ¼). Each run begins with a rough one in PBEsol, which in a charged cell gives a BRMIX warning, as it starts from neutral atoms. Every run is a single point at a structure that r²SCAN relaxed in our DFT code, in a cell that a learned potential had quenched. A defect's structure is a minimum from a search about one site. It needn't be the lowest there, nor its charge the stable one. The cell has one defect for about 100 O, and a uniform background cancels any charge. Its O are matched to the perfect film's by the least movement, which also names any vacant site, and a distance from the defect is from the nearest of that site and its H. r²SCAN and LAK are meta-GGAs, and HSE06 is a screened hybrid. A shift is a core electron's binding energy, as XPS sees it, less its element's mean in the perfect cell. An initial-state shift has no hole, and is that of the depth of r²SCAN's 1s level, for the metals too. A shift with the hole comes from the cost in total energy of taking an electron from one atom's O 1s, In 3d, Ga 2p or Zn 2p shell and out of the cell, while the valence electrons relax, without spin, and the atoms and the other core electrons are held. That cost less the 1s level's depth is set against its mean over eight O, or two atoms of that metal, drawn at random from the perfect cell, and the difference is added to the initial-state shift. A defect's cell is aligned with the perfect one on the levels of the half of the atoms that lie furthest from the defect. The atoms described are any hydroxyl's O, the nearest metal to any H on metal and, where electrons are trapped, the nearby metal or pair of metals whose spheres gain most s electrons in r²SCAN. Beside an H, those must also match the metals that hold the electrons in our DFT code. If that leaves no O or no metal, the most changed one is added, which is that within 4 Å whose 1s level the defect moves most, up or down. In, Ga and Zn count as bonded to O within 2.65, 2.35 and 2.5 Å, and to H within 2.45, 2.2 and 2.25, and H to O within 1.3.", "film's_making": "The film is modelled by 8 cubic, periodic and stoichiometric cells of 168 atoms, with no surface and no hydrogen of their own. A learned potential cooled each from a melt, at 30 K/ps from 1,900 to 700 K, at no pressure. Most compositions were cooled more slowly, but those like this one then tend to crystallise. r²SCAN relaxed the cells to zero pressure, though a cube keeps a shear stress of about 1 GPa, and aged them: it put a vacancy (neutral, and +2) or a proton at each O, or a hydride beside each metal atom, relaxed, undid that and relaxed again, and kept any form that was over 0.04 eV lower with no O–O or metal–metal bond. A wider search can still find lower ones. A sputtered or ALD film isn't made so, and its structure may differ.", "known_errors": "An initial-state shift can have the wrong sign beside a defect: in our first 450 or so defects, r²SCAN's hole added 0.4 to 1.0 eV at a hydroxyl, and took 0.3 to 1.0 eV from a metal with trapped electrons, 0.2 ± 0.1 from a hydride's metal and 0.1 ± 0.2 from an O beside a vacancy. Beside a charged defect that was alone, with no free carriers, the shifts would be roughly 0.2 eV higher for each positive charge and lower for each negative one, which can be 100% of them, and that isn't added. The few drawn atoms leave the zero of the shifts with a hole unsure by about 0.04 eV, or 8% of a shift of 0.5 eV. In five defects' cells, a cutoff of 600 eV or four k-points moved r²SCAN's shifts by at most 0.01 eV, or 2% of their mean size. Between gases, such shifts were within about 5% of those of PySCF with all electrons, though each metal had only two or three gases. No larger cell was tried, and no second code has repeated a film.", "lab_check": "Against hydroxyls' measured O 1s shifts in eight crystalline hydroxides and oxyhydroxides, r²SCAN's were 14% (0.16 eV) off on average, mostly too small, which passes our bar of 25%. LAK's and HSE06's were 12% off. In amorphous InGaZnO₄, ZnGa₂O₄ and ZnAl₂O₄, seven separations of O 1s from a metal's line, less the same in that metal's own oxide, were 92% (0.23 eV) off in r²SCAN, which misses that bar, though the sources themselves scatter by 0.1 to 0.3 eV. The shifts of metal–metal bonds in GaSe and InSe had the right sign and were 33% too small, but are too few for a test. No shift at a vacancy or a hydride was checked.", "series": "XPS shifts: added H atoms in amorphous In–Zn oxide (In:Zn = 2:1)", "cell": {"name": "cell 1, site 95", "atoms_with_no_defect": "In48 Zn24 O96", "side_Å": 13.05, "film's_density_g/cm³": 6.48}, "charge": "−1", "hydrogen_is": "H on metal", "atoms_within_4_Å_of_the_defect_or_described_below,_by_their_numbers_in_this_cell,_xyz_in_Å": "H 168: 0.00 0.00 0.00; In 38: 1.33 1.15 -0.46; In 41: 0.93 -1.74 0.72; O 95: -1.18 -1.98 0.74; O 147: 0.65 2.16 1.38; O 140: 0.38 0.66 -2.56; O 132: 2.67 -0.20 0.46; In 25: -2.64 -0.59 0.44; O 100: 1.60 -2.11 -1.33; O 148: -2.58 1.49 0.43; Zn 59: -1.01 2.80 0.73; O 146: 0.75 -1.13 2.83; O 164: -2.77 -0.64 -1.67; Zn 53: -1.50 0.29 -3.03; In 31: 0.48 0.96 3.27; In 43: 0.94 -1.47 -3.35; O 162: 2.44 2.47 -1.55", "about_this_form": ["This form came from a search for H on metal, which usually isn't the lowest at this charge: in r²SCAN a hydroxyl beside a metal–metal bond is often lower."], "atoms": [{"line": "O 1s of atom 132", "is": "the most changed O within 4 Å", "neighbours_(and_how_many_O_each_metal_has)": "In at 2.11 Å (4 O), In at 2.16 Å (6 O), In at 2.17 Å (5 O), In at 2.33 Å (6 O)", "from_the_defect_Å": 2.71, "in_the_perfect_film": "In at 2.06 Å (4 O), In at 2.21 Å (6 O), In at 2.23 Å (6 O), In at 2.23 Å (5 O)", "moved_from_there_Å": 0.11, "initial-state_shift_in_r²SCAN_eV": 0.16, "of_which_the_change_from_the_perfect_film_eV": -0.32, "shift_with_the_hole_eV": {"r²SCAN": 0.09, "LAK": 0.11, "HSE06": 0.11}}, {"line": "In 3d of atom 38", "is": "the nearest metal to an H on metal", "neighbours": "O at 2.04, 2.11, 2.21 and 2.36 Å; H at 1.82 Å; nearest metal Zn at 3.10 Å", "from_the_defect_Å": 1.82, "in_the_perfect_film": "O at 2.03, 2.04, 2.06 and 2.18 Å; nearest metal In at 3.16 Å", "moved_from_there_Å": 0.18, "initial-state_shift_in_r²SCAN_eV": 0.45, "of_which_the_change_from_the_perfect_film_eV": 0.03, "shift_with_the_hole_eV": {"r²SCAN": 0.23, "LAK": 0.21, "HSE06": 0.28}}], "other_atoms_within_4_Å": {"columns": "the atom (and its neighbours), its distance from the defect in Å, its initial-state shift in r²SCAN, and the change in that from the perfect film, in eV", "rows": ["In 41 (6 O and 1 H, was 6 O) 2.10 0.42 0.03", "O 95 (In3) 2.42 -0.06 -0.16", "O 147 (In2Zn2, was In2Zn) 2.65 0.36 0.20", "O 140 (In3Zn) 2.67 0.51 -0.28", "In 25 (4 O) 2.74 0.33 0.08", "O 100 (In4) 2.97 0.35 0.08", "O 148 (In3Zn) 3.01 0.51 0.27", "Zn 59 (4 O) 3.06 0.34 0.22", "O 146 (In4) 3.14 0.72 -0.02", "O 164 (In3Zn) 3.30 0.15 0.18", "Zn 53 (4 O) 3.39 0.39 0.11", "In 31 (5 O) 3.44 0.24 0.22", "In 43 (6 O) 3.77 0.53 0.08", "O 162 (In3Zn) 3.80 -0.07 -0.07"]}, "initial-state_shifts_in_r²SCAN_of_the_cell's_96_O": {"mean_change_from_the_perfect_film_of_the_9_within_4_Å_eV": -0.01, "greatest_eV": {"here": 0.72, "at_the_same_sites_in_the_perfect_film": 0.78}, "number_over_+0.8_eV": {"here": 0, "at_the_same_sites_in_the_perfect_film": 0}}, "rough_addition_to_the_shifts_beside_the_defect_if_it_were_alone,_with_no_background_or_free_carriers,_as_a_point_charge_in_the_film's_calculated_static_permittivity_eV": -0.18, "mean_seconds_for_one_hole_on_16_vCPUs,_with_the_last_two_starting_from_r²SCAN's_orbitals": {"the start in PBEsol": 282, "r²SCAN": 438, "LAK": 546, "HSE06": 2826}, "run_times": ["r²SCAN ground state, with core levels and field gradients, in VASP, 2 runs (168 to 169 atoms): 677 to 802 s each on 16 vCPUs (AMD EPYC).", "single points with a core hole in r²SCAN, then LAK, then HSE06, in VASP, 2 runs (169 atoms): 3,257 to 4,932 s each on 16 vCPUs (AMD EPYC, Intel Xeon).", "LAK ground state, with core levels and field gradients, in VASP (169 atoms): 978 s on 16 vCPUs (AMD EPYC).", "HSE06 ground state, with core levels and field gradients, in VASP (169 atoms): 3,200 s on 16 vCPUs (AMD EPYC)."]}